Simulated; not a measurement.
{"formula": "Ba3Rh2Ga9", "space_group": "Immm", "property": "electric field gradients and quadrupole couplings", "method": {"name": "r²SCAN", "program": "dft", "known_error": "In our tests on 74 crystals, 83 quadrupole couplings of various elements lay typically 10% from the measured ones, and within 25% four times in five, though small ones can be far off."}, "notes": ["The gradients are for atoms at rest. Vzz is the tensor's principal value of largest size. A coupling is the size of eQVzz/h, for the isotope's tabulated quadrupole moment Q (Stone, IAEA, INDC(NDS)-0833, 2021). A site's number counts its element's sites in the structure's order."], "caution": "Some of these results are doubtful; see the notes after them.", "structure": {"cell": {"a": 4.355, "b": 11.417, "c": 12.711}, "sites": [["Ba", "2a", 0, 0, 0], ["Ba", "4i", 0, 0, 0.302], ["Rh", "4h", 0, 0.228, 0.5], ["Ga", "2d", 0.5, 0, 0.5], ["Ga", "8l", 0, 0.2946, 0.1092], ["Ga", "8l", 0, 0.3188, 0.3228]], "relaxed_in": "r²SCAN", "starting_structure": "a calculated one from the Alexandria database"}, "values": {"sites": {"Ba1": {"Vzz_1e21_V_per_m2": -14.2, "asymmetry": 0.97, "isotope": "137Ba", "quadrupole_coupling_size_MHz": 81.1, "highest_NQR_line_MHz": 46.5}, "Ba2": {"Vzz_1e21_V_per_m2": 10.0, "asymmetry": 0.19, "isotope": "137Ba", "quadrupole_coupling_size_MHz": 57.3, "highest_NQR_line_MHz": 28.8}, "Rh": {"Vzz_1e21_V_per_m2": 5.16, "asymmetry": 0.09}, "Ga1": {"Vzz_1e21_V_per_m2": -10.6, "asymmetry": 0.76, "Vzz_axis": "along c", "isotope": "69Ga", "quadrupole_coupling_size_MHz": 44.0, "highest_NQR_line_MHz": 24.0}, "Ga2": {"Vzz_1e21_V_per_m2": -7.52, "asymmetry": 0.57, "Vzz_axis": "along a", "isotope": "69Ga", "quadrupole_coupling_size_MHz": 31.1, "highest_NQR_line_MHz": 16.4}, "Ga3": {"Vzz_1e21_V_per_m2": -10.3, "asymmetry": 0.23, "Vzz_axis": "towards a neighbouring Rh", "isotope": "69Ga", "quadrupole_coupling_size_MHz": 42.4, "highest_NQR_line_MHz": 21.4}}}, "ground_state": {"method": "r²SCAN", "program": "dft", "energy_above_hull_meV_per_atom": 101, "magnetic_order": "none"}, "notes_on_the_results": {"notes": ["By Löwdin's projections, Ga1's p orbital along the axis of Vzz holds 0.77 electrons, and the two across it 0.57 each on average; Ga2's p orbital along the axis of Vzz holds 0.80 electrons, and the two across it 0.68 each on average; Ga3's p orbital along the axis of Vzz holds 0.77 electrons, and the two across it 0.62 each on average. These counts move charge from anions to cations, so they compare only between sites with like neighbours, and to about 0.03 electron. In our tests an imbalance of under 0.2 electron followed the gradient poorly.", "At Ba1, Ba2 and Rh, a coarser mesh of k-points may change the gradient by up to a quarter, or by 0.04 × 10²¹ V/m² where it is small.", "Where the asymmetry is near 1, Vzz's sign and axis say little."]}, "run_times": {"this_property": ["r²SCAN single point with electric field gradients, 2 runs (14 atoms): 32 s (640 k-points) and 35 s (288 k-points) on 16 vCPUs (Intel Xeon).", "r²SCAN single point (14 atoms, 288 k-points): 15 s on 16 vCPUs (AMD EPYC).", "Together these used 22 vCPU-minutes."]}}